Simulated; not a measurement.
{"formula": "ScFe2Ge2", "space_group": "Pbcm", "property": "electric field gradients and quadrupole couplings", "method": {"name": "r²SCAN", "program": "dft", "known_error": "In our tests on 74 crystals, none a known magnet or with a U, 83 quadrupole couplings lay typically 10% from the measured ones, but small ones can be far off, and in four salts with nearly degenerate d orbitals Fe's Mössbauer splittings were mostly 1.6 to 3 times too large."}, "notes": ["The gradients are for atoms at rest. Vzz is the tensor's principal value of largest size. A coupling is the size of eQVzz/h, for the isotope's tabulated quadrupole moment Q (Stone, IAEA, INDC(NDS)-0833, 2021). A site's number counts its element's sites in the structure's order.", "The gradients are those of the magnetic state, whose order, uneven filling of the orbitals or slight distortion can give a site a gradient or an asymmetry that the structure's symmetry forbids. Where it makes a site's atoms differ, the largest is given. An NQR line leaves out the hyperfine field of that order, which would split it.", "The remaining notes are on the crystal's structure and ground state.", "r²SCAN puts the magnetic metals Cr, Fe and Co too low in energy beside many of their compounds, so one that has been made can seem unstable, most of all where that element is among its competing phases.", "r²SCAN can choose the wrong magnetic order, or give one to a crystal that really has none."], "caution": "Some of these results are doubtful; see the notes after them.", "values": {"sites": {"Sc": {"Vzz_1e21_V_per_m2": 1.56, "asymmetry": 0.06, "Vzz_axis": "at 14° to its shortest bond (to Ge)", "isotope": "45Sc", "quadrupole_coupling_size_MHz": 8.31, "highest_NQR_line_MHz": 1.78}, "Fe1": {"Vzz_1e21_V_per_m2": 3.54, "asymmetry": 0.98}, "Fe2": {"Vzz_1e21_V_per_m2": -4.3, "asymmetry": 0.13}, "Ge1": {"Vzz_1e21_V_per_m2": 11.1, "asymmetry": 0.97, "isotope": "73Ge", "quadrupole_coupling_size_MHz": 52.4, "highest_NQR_line_MHz": 8.03}, "Ge2": {"Vzz_1e21_V_per_m2": -9.93, "asymmetry": 0.45, "isotope": "73Ge", "quadrupole_coupling_size_MHz": 47.1, "highest_NQR_line_MHz": 7.72}}}, "structure": {"cell": {"a": 7.666, "b": 7.253, "c": 5.211}, "sites": [["Sc", "4d", 0.2451, 0.0939, 0.25], ["Fe", "4c", 0.6158, 0.25, 0], ["Fe", "4d", 0.1135, 0.4867, 0.25], ["Ge", "4c", 0.9505, 0.25, 0], ["Ge", "4d", 0.4134, 0.442, 0.25]], "relaxed_in": "r²SCAN", "starting_structure": "a guess, made by putting other elements into another crystal's structure, and relaxing or resizing it with learned potentials"}, "ground_state": {"method": "r²SCAN", "program": "dft", "energy_above_hull_meV_per_atom": 42, "magnetic_order": "antiferromagnetic"}, "notes_on_the_results": {"notes": ["Among the atoms of Sc, Vzz lies along 2 different directions.", "Where the asymmetry is near 1, Vzz's sign and axis say little.", "The remaining notes are on the crystal's structure and ground state.", "Another structure of this formula, one built by analogy with a form of YFe₂Ge₂, in space group I4/mmm, lies 22 meV per atom below the crystal.", "Calculated moments can open a gap as narrow as this crystal's in one that is really a metal, as r²SCAN's do in TaSe₂, though a real gap may also be wider."]}, "run_times": {"this_property": ["r²SCAN single point with electric field gradients (20 atoms, 175 k-points, spin-polarised): 3.3 min on 16 vCPUs (Intel Xeon)."]}}